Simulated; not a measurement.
{"formula": "Y5In2Te2", "space_group": "Cmce", "property": "Bader charges", "method": {"name": "r²SCAN+rVV10, with Bader's analysis of the density", "program": "our DFT code", "known_error": "In our tests on over 100 crystals, our DFT code's and VASP's mean charges of an element differed by 0.01 e in the median, and by about 0.3 e at most, in perchlorates, where our DFT code's match a calculation with all the electrons."}, "notes": ["Sites are numbered by element in the order of the structure's list, and are given only where an element's atoms differ by 0.05 e or more.", "A Bader charge is not an oxidation state: in a salt it's usually smaller, and in an alloy it also counts how the atoms share the space.", "Our own script averages the atoms' charges, and gives any maximum of the density on a bond between two like atoms of a non-metal or metalloid to those atoms.", "Electrons between the atoms, as in an electride, count as an atom's unless the density has a maximum there.", "The values leave out spin–orbit coupling.", "The remaining notes are on the crystal's structure and ground state.", "r²SCAN+rVV10 can give a metal moments that are too large, or that the real one lacks, and can choose the wrong order."], "values": {"mean_charges_e": {"Y": 1.47, "In": -2.02, "Te": -1.65}, "charges_of_unlike_sites_e": {"Y1": 1.4, "Y2": 1.49}, "mean_basin_volumes_Å3": {"Y": 18.9, "In": 38.1, "Te": 41.7}}, "structure": {"cell": {"a": 15.413, "b": 8.122, "c": 8.115}, "sites": [["Y", "4a", 0, 0, 0], ["Y", "16g", 0.1346, 0.1686, 0.3318], ["In", "8f", 0, 0.1286, 0.6277], ["Te", "8d", 0.2037, 0, 0]], "relaxed_in": "r²SCAN+rVV10", "starting_structure": "a calculated one from the Alexandria database"}, "ground_state": {"method": "r²SCAN+rVV10", "program": "our DFT code", "energy_above_hull_meV_per_atom": 0, "magnetic_order": "ferromagnetic"}, "run_times": {"this_property": ["Our DFT code, r²SCAN+rVV10 single point with Bader charges, 2 runs (18 atoms, 200 k-points, spin-polarised): 98 s to 4.2 min each on 16 vCPUs (AMD EPYC)."]}}